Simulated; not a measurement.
{"formula": "ZnSe", "crystal": "ZnSe", "space_group": "F-43m", "property": "how much a point defect lowers the lattice thermal conductivity", "of": {"defect": "Be on Zn's site", "site": "4a (0, 0, 0)", "charge": 0, "unpaired_electrons": 0, "guest's_distance_from_that_site_in_r²SCAN_Å": 0.0, "masses_amu": {"Be": 9.0, "Zn": 65.4}, "1e20_per_cm3_as_percent_of_the_atoms": 0.23}, "series": ["Defects on Zn's site in ZnSe, at a charge of 0, as scatterers of heat", "Be on Zn's site in ZnSe, at each charge, as a scatterer of heat", "Be on Zn's site in different crystals, at a charge of 0, as a scatterer of heat"], "method": {"programs": "VASP 6.6.1 for the forces, phono3py 4.13 for three-phonon scattering and the Boltzmann equation, FourPhonon 1.3 for four-phonon scattering, and our own scripts for the sum over the three lowest branches, isotope scattering (by Tamura's formula), relaxations, force constants and T-matrix", "steps": ["The defect was relaxed in r²SCAN from only 3 starting structures, which ended within 0.01 eV of each other, and the lowest was kept, so a lower structure may have been missed. Its charge and spin were chosen, and we haven't checked that this charge is the stable one at any Fermi level.", "It was relaxed in r²SCAN in supercells of 64 and 216 sites, and from r²SCAN's structure in HSE06 and in PBEsol in 64, each at that method's own lattice constants. Since one k-point can distort a defect in the small supercell, r²SCAN relaxed it there with 4 symmetric ones, and the force that one alone then leaves was taken out of the other two methods' relaxations. Its distances and stretching constants are given for the large supercell in r²SCAN, and for the small one in the other two.", "In each of those, force constants were calculated for the guest and its first neighbours, and for any far-moved or spin-bearing atoms and their neighbours, by moves of ±0.02 Å, with symmetry used for equivalent atoms. In r²SCAN's small supercell that was done for the nearest 17 atoms, out to about the second neighbours, and every method takes the outer ones' part from there. HSE06 and PBEsol take the change from the small supercell to the large one from r²SCAN. Further out, to about 11 Å, the change in the force constants comes from the defect's strain and the pure crystal's third-order constants.", "Each phonon's rate of scattering is the T-matrix's, which holds to all orders for one defect in an endless crystal (after Mingo and others, 2010). It's averaged over the defect's orientations, multiplied by the concentration, and added to the phonon's other rates. A rate that is given for a frequency is a weighted mean over the phonons within about 12% of it, each scaled to it as the fourth power (or within about 20% and as the square, for the pure crystal's). So near a sharp resonance it can be far from the rate at that very frequency. Mass and bonds interfere, so their separate parts don't add up to the whole. A resonance here is a frequency at which one scattering channel's phase shift rises through an odd multiple of π/2, where that channel scatters as strongly as it can. It may be sharp or very broad, and is counted only if the shift goes on by at least 0.1π before it falls back. The shifts are found with the crystal's spectrum smoothed over about 0.2% of its highest frequency, so a resonance that needs a sharper feature of that spectrum, such as a flat band's edge, isn't counted. In 200 tests on coarser grids of frequencies and wavevectors, 96% gave the same result within 3%. In the others the lowest resonance moved by up to 60%, or was found on only one grid.", "The pure crystal was relaxed in each method, at 0 K and with no thermal expansion. HSE06's was relaxed in r²SCAN with the hybrid's change in the forces and stress added, as found in a supercell of 64 atoms.", "Its harmonic force constants come from moving each atom by ±0.02 Å, in r²SCAN in a supercell of 216 atoms. HSE06's and PBEsol's are those, plus the method's own difference from r²SCAN in 64 atoms. Each supercell has one k-point, away from Γ, and a cutoff of 420 eV. The dipoles' long-range part has VASP's Born charges in PBEsol, and the electronic permittivity in r²SCAN from our DFT code. It's multiplied by 1.04 in HSE06 and 0.86 in PBEsol, as fitted to their distant force constants.", "Its third- and fourth-order constants were fitted to the forces in small, randomly shaken supercells, in r²SCAN and in PBEsol. HSE06 has no fit of its own. It takes r²SCAN's, with the third order multiplied by 0.97, the ratio of the two methods' cubic forces in one shaken supercell.", "The conductivity is the lattice's alone, with three-phonon, four-phonon and natural isotope scattering, and is a mean over directions unless one is named. Relaxation times were summed over a mesh of 29,791 wavevectors, except in the three lowest branches, which our own script summed over 6,000 distinct ones that crowd towards Γ. There the three- and four-phonon rates are interpolated, with the three-phonon ones near Γ calculated on meshes two and four times as fine. For longer waves than were calculated, both are taken to fall as the square of the frequency. What the full solution of the Boltzmann equation adds to the relaxation times' result was taken from a mesh of 9,261 wavevectors, and the tunnelling between branches was added."], "known_error": "This method missed our pass mark against measurements at 300 K. For 11 impurities that give few free carriers, r²SCAN's added thermal resistivity is typically off by a factor of 1.6, either way, where the mark was 1.5. The worst three are off by 2.5 to 3, and the conductivity itself typically by 22%. Of 21 pairs of their samples that differ clearly, 15 are in the right order. A twelfth impurity gave no result. The change in the force constants is cut off beyond the nearest atoms, in every method alike. Against r²SCAN's own forces for a frozen sound wave, on ten dopants, that put the bonds' part of the scattering off by about 10% in the middle of the acoustic band, and by a typical factor of 1.5 (2.7 at worst) at the lowest frequencies tested, either way. Against published calculations of 12 defects, r²SCAN's added resistivity is within 40% for nine. For three shallow dopants it's about two to four times smaller than theirs, which we haven't explained."}, "results": {"r²SCAN": {"mean_conductivity_at_300_K_W_per_m_K": {"pure": 18.6, "1e17 per cm³": 18.6, "1e18 per cm³": 18.6, "1e19 per cm³": 18.2, "1e20 per cm³": 16.0, "1e21 per cm³": 9.97}, "defects_per_cm3_that_lower_it_by": {"a tenth": 6.3e+19, "half": "over 1e21"}, "with_1e20_defects_per_cm3": {"fall_at_300_K_percent": 14, "added_thermal_resistivity_at_300_K_m_K_per_kW": 8.7, "conductivity_at_300_K_with_part_of_the_scattering_W_per_m_K": {"the change of mass alone": 16.7, "the change of the bonds alone": 17.2}, "other_conductivities_W_per_m_K": {"at 200 K": {"pure": 30.1, "with_defects": 24.3}, "at 400 K": {"pure": 13.2, "with_defects": 11.8}, "at 600 K": {"pure": 8.05, "with_defects": 7.5}, "with boundaries that limit free paths to 20 nm, at 300 K": {"pure": 4.23, "with_defects": 3.76}, "with boundaries that limit free paths to 100 nm, at 300 K": {"pure": 8.59, "with_defects": 7.26}, "with boundaries that limit free paths to 1000 nm, at 300 K": {"pure": 14.4, "with_defects": 12.1}}, "below_which_half_of_the_heat_is_carried_by_relaxation_times_at_300_K": {"frequency_THz": {"pure": 1.4}, "free_path_nm": {"pure": 110}}, "mean_scattering_rates_of_phonons_at_300_K_per_ns": {"0.5 THz": {"by_the_defects": 0.023, "by_their_mass_alone": 0.013, "by_their_bonds_alone": 0.0097, "in_the_pure_crystal": 4.4}, "1 THz": {"by_the_defects": 0.52, "by_their_mass_alone": 0.24, "by_their_bonds_alone": 0.25, "in_the_pure_crystal": 9.2}, "1.5 THz": {"by_the_defects": 3.9, "by_their_mass_alone": 1.7, "by_their_bonds_alone": 2.3, "in_the_pure_crystal": 32}, "2 THz": {"by_the_defects": 18, "by_their_mass_alone": 9.1, "by_their_bonds_alone": 14, "in_the_pure_crystal": 72}}}, "lowest_resonance": {"frequency_THz": 3.1}, "the_guest's_neighbours": [{"to": "4 Se", "distance_Å": 2.28, "stretching_constant_eV_per_Å2": 2.9}], "Zn's_neighbours_in_the_pure_crystal": [{"to": "4 Se", "distance_Å": 2.45, "stretching_constant_eV_per_Å2": 3.9}], "principal_stiffnesses_against_moving_that_atom_alone_eV_per_Å2": {"Be": [6.0, 6.0, 6.0], "Zn in the pure crystal": [6.2, 6.2, 6.2]}}, "HSE06": {"mean_conductivity_at_300_K_W_per_m_K": {"pure": 17.9, "1e17 per cm³": 17.9, "1e18 per cm³": 17.8, "1e19 per cm³": 17.5, "1e20 per cm³": 15.3, "1e21 per cm³": 9.44}, "defects_per_cm3_that_lower_it_by": {"a tenth": 6.2e+19, "half": "over 1e21"}, "with_1e20_defects_per_cm3": {"fall_at_300_K_percent": 14, "added_thermal_resistivity_at_300_K_m_K_per_kW": 9.3, "conductivity_at_300_K_with_part_of_the_scattering_W_per_m_K": {"the change of mass alone": 16.0, "the change of the bonds alone": 16.4}, "other_conductivities_W_per_m_K": {"at 200 K": {"pure": 29.0, "with_defects": 23.3}, "at 400 K": {"pure": 12.7, "with_defects": 11.4}, "at 600 K": {"pure": 7.69, "with_defects": 7.16}, "with boundaries that limit free paths to 20 nm, at 300 K": {"pure": 4.2, "with_defects": 3.72}, "with boundaries that limit free paths to 100 nm, at 300 K": {"pure": 8.48, "with_defects": 7.15}, "with boundaries that limit free paths to 1000 nm, at 300 K": {"pure": 14.0, "with_defects": 11.7}}, "below_which_half_of_the_heat_is_carried_by_relaxation_times_at_300_K": {"frequency_THz": {"pure": 1.5}, "free_path_nm": {"pure": 100}}, "mean_scattering_rates_of_phonons_at_300_K_per_ns": {"0.5 THz": {"by_the_defects": 0.025, "by_their_mass_alone": 0.013, "by_their_bonds_alone": 0.011, "in_the_pure_crystal": 4.5}, "1 THz": {"by_the_defects": 0.56, "by_their_mass_alone": 0.25, "by_their_bonds_alone": 0.27, "in_the_pure_crystal": 9.8}, "1.5 THz": {"by_the_defects": 4.1, "by_their_mass_alone": 1.7, "by_their_bonds_alone": 2.5, "in_the_pure_crystal": 32}, "2 THz": {"by_the_defects": 18, "by_their_mass_alone": 9.2, "by_their_bonds_alone": 14, "in_the_pure_crystal": 69}}}, "lowest_resonance": {"frequency_THz": 3.1}, "the_guest's_neighbours": [{"to": "4 Se", "distance_Å": 2.29, "stretching_constant_eV_per_Å2": 2.8}], "Zn's_neighbours_in_the_pure_crystal": [{"to": "4 Se", "distance_Å": 2.47, "stretching_constant_eV_per_Å2": 3.8}], "principal_stiffnesses_against_moving_that_atom_alone_eV_per_Å2": {"Be": [6.2, 6.2, 6.2], "Zn in the pure crystal": [6.1, 6.1, 6.1]}}, "PBEsol": {"mean_conductivity_at_300_K_W_per_m_K": {"pure": 18.7, "1e17 per cm³": 18.7, "1e18 per cm³": 18.6, "1e19 per cm³": 18.4, "1e20 per cm³": 16.4, "1e21 per cm³": 10.4}, "defects_per_cm3_that_lower_it_by": {"a tenth": 7.8e+19, "half": "over 1e21"}, "with_1e20_defects_per_cm3": {"fall_at_300_K_percent": 12, "added_thermal_resistivity_at_300_K_m_K_per_kW": 7.3, "conductivity_at_300_K_with_part_of_the_scattering_W_per_m_K": {"the change of mass alone": 17.1, "the change of the bonds alone": 17.5}, "other_conductivities_W_per_m_K": {"at 200 K": {"pure": 30.5, "with_defects": 25.3}, "at 400 K": {"pure": 13.2, "with_defects": 12.0}, "at 600 K": {"pure": 7.96, "with_defects": 7.51}, "with boundaries that limit free paths to 20 nm, at 300 K": {"pure": 3.87, "with_defects": 3.5}, "with boundaries that limit free paths to 100 nm, at 300 K": {"pure": 7.84, "with_defects": 6.79}, "with boundaries that limit free paths to 1000 nm, at 300 K": {"pure": 13.8, "with_defects": 11.8}}, "below_which_half_of_the_heat_is_carried_by_relaxation_times_at_300_K": {"frequency_THz": {"pure": 1.2}, "free_path_nm": {"pure": 190}}, "mean_scattering_rates_of_phonons_at_300_K_per_ns": {"0.5 THz": {"by_the_defects": 0.027, "by_their_mass_alone": 0.014, "by_their_bonds_alone": 0.012, "in_the_pure_crystal": 3.9}, "1 THz": {"by_the_defects": 0.63, "by_their_mass_alone": 0.28, "by_their_bonds_alone": 0.31, "in_the_pure_crystal": 8.0}, "1.5 THz": {"by_the_defects": 5.3, "by_their_mass_alone": 2.2, "by_their_bonds_alone": 3.4, "in_the_pure_crystal": 42}, "2 THz": {"by_the_defects": 23, "by_their_mass_alone": 13, "by_their_bonds_alone": 20, "in_the_pure_crystal": 100}}}, "lowest_resonance": {"frequency_THz": 3.0}, "the_guest's_neighbours": [{"to": "4 Se", "distance_Å": 2.27, "stretching_constant_eV_per_Å2": 3.1}], "Zn's_neighbours_in_the_pure_crystal": [{"to": "4 Se", "distance_Å": 2.44, "stretching_constant_eV_per_Å2": 4.1}], "principal_stiffnesses_against_moving_that_atom_alone_eV_per_Å2": {"Be": [6.4, 6.4, 6.4], "Zn in the pure crystal": [6.3, 6.3, 6.3]}}}, "agreement": "At 300 K, 1e20 of these defects per cm³ lower the mean conductivity by 14% in r²SCAN, 14% in HSE06 and 12% in PBEsol. So the methods roughly agree on the added resistivity, whose largest value is 1.27 times the smallest. Beside that of the Zn that it replaces, the guest's mean stiffness is 3% lower in r²SCAN, 1% higher in HSE06 and 1% higher in PBEsol. In every method the changes of mass and of the bonds scatter about equally. The lowest resonance is at 3.1 THz in r²SCAN, 3.1 THz in HSE06 and 3.0 THz in PBEsol.", "structure": {"host": {"cell_in_Å": {"r²SCAN": {"a": 5.667}, "HSE06": {"a": 5.701}, "PBEsol": {"a": 5.64}}, "sites_in_r²SCAN": [["Zn", "4a", 0.0, 0.0, 0.0], ["Se", "4c", 0.25, 0.25, 0.25]], "starting_structure": "a measured one from the Crystallography Open Database"}, "the_guest's_place_in_r²SCAN_as_fractions_of_the_cell": [0.0, 0.0, 0.0], "nearby_atoms_in_r²SCAN_in_Å_from_the_guest_with_x_along_a_and_y_in_the_plane_of_a_and_b": [["Be", 0.0, 0.0, 0.0], ["Se", 1.32, 1.32, 1.32], ["Se", -1.32, -1.32, 1.32], ["Se", -1.32, 1.32, -1.32], ["Se", 1.32, -1.32, -1.32], ["Zn", 2.79, 2.79, 0.0], ["Zn", -2.79, -2.79, 0.0], ["Zn", -2.79, 0.0, -2.79], ["Zn", 0.0, 2.79, -2.79], ["Zn", 2.79, 0.0, 2.8], ["Zn", 0.0, -2.79, 2.79], ["Zn", 2.79, -2.79, 0.0], ["Zn", 0.0, -2.79, -2.79], ["Zn", 2.79, 0.0, -2.79], ["Zn", -2.79, 2.79, 0.0], ["Zn", -2.79, 0.0, 2.79], ["Zn", 0.0, 2.79, 2.8]]}, "notes": {"on all the methods": ["These values are for this defect alone, spread at random, with no clusters or precipitates. The higher concentrations may be far more than the crystal can dissolve.", "Spin–orbit coupling is left out.", "In r²SCAN, the added resistivity at 1e20 per cm³ changes by 1.7% without the finest mesh of wavevectors, by relaxation times, and by 0.21% if the second neighbours' own force constants come from the strain alone.", "The pure crystal's own force constants and scattering rates were calculated once beforehand, in 722 core-hours, which the runs below leave out."]}, "run_times": ["r²SCAN relaxation in VASP, 7 runs (64 to 216 atoms): 397 to 3,991 s each on 32 vCPUs (AMD EPYC, Intel Xeon).", "r²SCAN relaxation in VASP (64 atoms): 139 s on 16 vCPUs (AMD EPYC).", "r²SCAN force constants in VASP, 2 runs (64 atoms): 686 to 1,920 s each on 16 vCPUs (AMD EPYC).", "the change in the force constants, and the supercell's stability, 8 runs: 1 to 2 s each on 4 vCPUs (AMD EPYC, Intel Xeon).", "r²SCAN force constants in VASP, 2 runs (216 atoms): 4,839 to 5,341 s each on 32 vCPUs (AMD EPYC).", "the T-matrix, and the Boltzmann equation in phono3py, 3 runs: 287 to 492 s each on 16 vCPUs (AMD EPYC, Intel Xeon).", "the scattering's phase shifts, for any resonances, 3 runs: 96 to 133 s each on 16 vCPUs (AMD EPYC).", "HSE06 relaxation in VASP (64 atoms): 933 s on 32 vCPUs (AMD EPYC).", "HSE06 force constants in VASP, 2 runs (64 atoms): 1,342 to 1,744 s each on 32 vCPUs (AMD EPYC).", "PBEsol relaxation in VASP (64 atoms): 106 s on 16 vCPUs (Intel Xeon).", "PBEsol force constants in VASP (64 atoms): 395 s on 16 vCPUs (Intel Xeon)."]}